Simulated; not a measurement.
{"formula": "La2PdAg3", "space_group": "Pmm2", "property": "orbital make-up of the electronic states", "method": {"name": "r²SCAN, with Löwdin's projections of the states", "program": "our DFT code", "known_error": "In our tests on 61 crystals, our DFT code and VASP agreed within 0.05 eV on a centre and 1 point on a share nine times in ten, but another choice of orbitals often changes a share by 10 to 60% of itself, and typically moves a centre by 0.1 eV, or by 0.3 for an early metal's d and 0.7 for a metal's p."}, "notes": ["Our DFT code projects the states on free atoms' orbitals, made orthogonal by Löwdin's method, and our own script averages over energy, so counts and shares are approximate.", "A shell's centre is the mean energy of the middle 80% of its filled states, over all its element's atoms, and its marks are the means around their 10% and 90% points. Its count includes its share of the bonds, so a formally empty shell has one too.", "Energies are from the Fermi level, and states are counted down to −12 eV, or −17 for La 5d. A shell may have gaps between its marks, so its centre is a mean and needn't be a level. Weight in a distant band can pull a mark far out, and the centre too.", "Densities of states are of both spins, and are converged to about 5%, except beside narrow peaks and in dips. Those at the Fermi level are averaged over about 0.1 eV, so beside a steep edge they take in its tail.", "The rest of the states lies in shells that aren't named, such as most elements' outer s, or in no orbital, as between the atoms. Most metals' empty p shells aren't projected on, so their neighbours' counts and shares take in part of that weight.", "The d shell of La is wide enough to take in part of the neighbours' states, so its weight in the filled states and at the Fermi level can be too high.", "The f shell of La is empty in the free atom, so its count is mixed in from other states, and its weight in the filled states and at the Fermi level depends much on the projection."], "values": {"filled_shells": {"La 5d": {"electrons_per_atom": 2.2, "centre_eV": -2.17, "lower_mark_eV": -5.3, "upper_mark_eV": -0.2}, "La 4f": {"electrons_per_atom": 0.2, "centre_eV": -2.05, "lower_mark_eV": -5.3, "upper_mark_eV": -0.1}, "Pd 4d": {"electrons_per_atom": 9.3, "centre_eV": -2.88, "lower_mark_eV": -4.3, "upper_mark_eV": -2.1}, "Ag 4d": {"electrons_per_atom": 9.8, "centre_eV": -5.1, "lower_mark_eV": -5.9, "upper_mark_eV": -4.0}}, "states_at_the_fermi_level_per_eV_per_atom": 0.78, "mean_states_per_eV_per_atom_in_ranges_from_the_fermi_level": {"−1.5 to 0 eV": 0.4, "−0.3 to 0 eV": 0.64, "0 to 0.3 eV": 0.75, "0 to 1.5 eV": 0.95}, "shares_at_the_fermi_level_percent": {"La 5d": 57, "La 4f": 6, "Pd 4d": 3, "Ag 4d": 3, "the rest": 31}, "states_at_the_fermi_level_per_eV_per_atom_of_its_element": {"La 5d": 1.34, "La 4f": 0.14, "Pd 4d": 0.14, "Ag 4d": 0.044}}, "structure": {"cell": {"a": 3.747, "b": 4.797, "c": 8.087}, "sites": [["La", "1a", 0, 0, 0], ["La", "1b", 0, 0.5, 0.4625], ["Pd", "1c", 0.5, 0, 0.3069], ["Ag", "1c", 0.5, 0, 0.6452], ["Ag", "1d", 0.5, 0.5, 0.1429], ["Ag", "1d", 0.5, 0.5, 0.8061]], "relaxed_in": "r²SCAN", "starting_structure": "a calculated one from the Alexandria database"}, "ground_state": {"method": "r²SCAN", "program": "our DFT code", "energy_above_hull_meV_per_atom": 39, "magnetic_order": "none"}, "notes_on_the_results": {"notes": ["Within 1.5 eV of the Fermi level the density of states, per eV and atom and averaged over about 0.1 eV, is highest (1.38) at +1.20 eV. Within 1.5 eV of the Fermi level it is lowest (0.32) at −0.85 eV."]}, "run_times": {"this_property": ["Our DFT code, r²SCAN single point with density of states (6 atoms, 400 k-points, 2,016-point k-mesh for the density of states): 37 s on 16 vCPUs (AMD EPYC)."]}}